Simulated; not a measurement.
{"property": "core-level binding energies and their shifts (XPS)", "surface": "α-cristobalite SiO₂(101) with 4.9 single silanols per nm²", "species": "What this step leaves on the surface.", "step": "First ligand exchange, on α-cristobalite SiO₂(101) with 4.9 single silanols per nm²: Ni(acac)₂ binds at O–H and loses acac as Hacac", "equation": "O–H* + Ni(acac)₂ → O–Ni(acac)* + Hacac", "notation": "A star marks what is bound to the surface. acac is acetylacetonato.", "molecules": ["Ni(acac)₂, bis(acetylacetonato)nickel", "Hacac, acetylacetone (enol)"], "structure_from": "r²SCAN+rVV10 in our DFT code relaxed it, after a search with a learned potential. In that functional the step's energy is +0.13 eV, where a negative one is downhill. That doesn't show that the step occurs, and the product may have lower forms.", "series": ["Core levels after a step on several surfaces: Ni(acac)₂ binds at X–H and loses acac as Hacac, changing the surface", "Core levels after a step on α-cristobalite SiO₂(101) with 4.9 single silanols per nm²: M(acac)₂ binds at O–H and loses acac as Hacac, changing the central atom M", "Core levels after a step on α-cristobalite SiO₂(101) with 4.9 single silanols per nm²: NiL₂ binds at O–H and loses L as HL, changing the ligand L"], "slab": "The slab was cut from the bulk crystal, with two sheets of tetrahedra. Its lowest layers are held at the bulk's places, and their cut bonds are capped with H. Its top was annealed with the learned potential PET-MAD-S 1.6, and r²SCAN+rVV10 then chose among several forms. Here its cell has 66 O, 32 Si, 22 H, Ni and 5 C in all, on 1.63 nm², which makes 0.61 of the added species per nm².", "definition": "A binding energy is the energy that takes one electron out of that atom's core shell, with the other electrons relaxed and the nuclei held, as in the main line of an X-ray photoelectron spectrum (XPS). It counts from the clean face's vacuum level, with the substrate's own lines held where they are on the clean face, as spectra are aligned in practice. A measured spectrum counts from the sample's Fermi level, and so lies several eV lower, so it's the distances between the lines here, the substrate's included, that compare with one. A shift is this line less the other, so that a positive one is a higher binding energy. Its initial-state part is the change in the depth of the shell's Kohn–Sham level without a hole, and its final-state part is the rest, which is negative where the hole is better screened. Satellites, multiplets and vibrations are left out.", "method": "Plane-wave PAW DFT in VASP 6.6.1, in r²SCAN, HSE06 and PBEsol, all on that one structure, with a cutoff of 450 eV, real-space projectors, Gaussian smearing of 0.05 eV, the Γ point, and the Coulomb kernel cut off across the vacuum. The PAW files are O, Si_GW, H, Ni and C. Each energy is the difference of two self-consistent total energies, with and without the hole (ΔSCF). The hole is spherical and has no spin, and the rest of the core is frozen. The runs are spin-polarised, with the total moment held at 2 μB. The electron leaves the slab. Our own classical correction turns the thin slab, with a hole in every cell, into a thick solid with one hole. It treats the hole as a charge in a layered dielectric (after Komsa and Pasquarello, Phys. Rev. Lett. 110, 095505, 2013), whose permittivity is the slab's own answer to a field in r²SCAN. With a hole the bands' fillings are held, with few or no empty bands, so VASP's warnings of too few bands and of their order are expected. The energy is minimised until a step gains under 3 meV, or for at most 21 steps (twice, if those still gain over 30), in PBEsol from the ground state's orbitals, and then in each other functional from the last one's. That aims at the state which grows out of the ground state, though where the hole pulls an empty level down, electrons can drift into it. Charges are Bader's, from critic2, and count the hole's own. They're only a rough guide to a shift, since a hole makes its atom's basin swell, and the border between two atoms of one element moves easily. So a species' gain of Bader electrons overstates what the hole draws from the slab, most of all where its atom is bonded to the surface. A bond here is a distance within about 0.4 Å of the sum of two covalent radii.", "scale": "The calculation gives only differences, so each functional is made to match one measured line of each element, which no shift depends on: Ni 2p3/2 at 852.8 eV from the Fermi level in NiAl (as given by Hsu et al., 1988), with HSE06 made to match r²SCAN on Ni(CO)4 gas instead; O 1s at 539.9 eV in H2O gas (as given by Ozaki et al., 2016); C 1s at 290.84 eV in CH4 gas (as given by Wang and Chong, 2025); Si 2p3/2 at 107.1 eV in SiH4 gas (our estimate from the 107.3 eV that Ozaki et al., 2016 give for Si 2p, which we take for the doublet's centre). ", "known_errors": "Our lab check was on OH, water and small molecules on oxides, half of them on TiO₂. r²SCAN missed 14 measured shifts between two lines of one element in one sample by 0.30 eV on average, or 11% of their mean size (HSE06 by 0.31 eV and PBEsol by 0.29 eV), and by 1.1 at most, and had the right sign in 14 of the 14 of 0.2 eV or more. It missed 4 distances between lines of unlike elements by 0.34 eV on average, or 0.16% (HSE06 by 0.26 eV and PBEsol by 0.53 eV), and by 0.5 at most. That met our own marks. It had no case like this one, with such a species on this sort of substrate, so these values' errors may be larger. A transition metal's own line in a compound is less sure: r²SCAN missed 6 measured shifts of Ti, Cr, Fe and Co between gases by 0.45 eV on average, or 18% (HSE06 by 0.30 eV). The scale of Ni is set in a metallic crystal, and carries over to other materials less well. On such scales r²SCAN's binding energies of gases were off from measurements by -0.1 to +0.1 eV for Sn, -1.2 to -0.3 eV for Ti, -1.1 to -0.3 eV for Cr, +0.3 to +0.4 eV for Fe and +0.2 to +0.9 eV for Co (at most 0.3%), and no other element was tested. A distance between such a line and another element's has that error too, and shifts between like compounds should be surer. On the molecules by which we chose the PAW files, r²SCAN's shifts differed on average from those of all-electron PySCF, whose whole core relaxes, by 0.08 eV for Ni (8%; 3 molecules; 0.23 eV in the final-state part alone), 0.03 eV for O (2%; 8 molecules; 0.05 eV in the final-state part alone), 0.05 eV for C (1%; 10 molecules; 0.03 eV in the final-state part alone) and 0.18 eV for Si (7%; 6 molecules; 0.11 eV in the final-state part alone). In tests on a few insulators and semiconductors, a line moved by 0.03 eV on average and 0.16 at most with the holes twice as far apart, at the same coverage (21 holes, in PBEsol); by 0.03 eV on average and 0.10 at most with a thicker slab (9 holes, in PBEsol); by 0.01 eV on average and 0.08 at most with a finer k-mesh (15 holes, in PBEsol); by 0.03 eV on average and 0.13 at most with a cutoff of 600 eV and exact projectors (9 holes, in r²SCAN). Between our thin slabs of one compound, the distance of the substrate's own lines from each other varies by up to about 0.4 eV (0.7 in SrTiO₃). No shift of a surface species from a free molecule was checked against measurements, and such a one also has the error of the face's vacuum level. The lines are for this coverage, and include the field of the species in the other cells. In three PBEsol tests outside metals, a quarter of the coverage moved a line by 0.14 to 0.37 eV, or 14 to 27% of the species' change to the vacuum level. A line also depends on its structure: bonds 0.02 Å shorter moved one molecule's Hf 4f by 0.22 eV.", "substrate": {"about": "Its own lines are of a hole on one atom near the clean slab's middle, which is only 4 Å under its outermost atoms, moved by their initial-state shifts to the mean of that element's atoms there.", "binding_energy_eV": {"Si 2p3/2": {"r²SCAN": 108.64, "HSE06": 108.69, "PBEsol": 108.4}, "O 1s": {"r²SCAN": 537.97, "HSE06": 537.95, "PBEsol": 537.94}}, "electronic_permittivity_in_the_slab's_middle_in_r²SCAN": 2.2, "change_of_the_vacuum_level_from_the_clean_face's_in_r²SCAN_eV": -0.65}, "lines": [{"line": "Ni 2p3/2", "atom": "Ni1", "which_is": "Ni in C5H7NiO2, bonded to 2 O, and to 2 O of the surface", "atoms_like_it_with_itself": 1, "bond_lengths_ang": {"O": [1.91, 1.93], "surface O": [1.83, 2.09]}, "height_over_the_clean_face's_outermost_heavy_atom_ang": 0.9, "doubt": "The atom has a moment, so its measured line is split by the hole's spin, and this is only about the mean of those parts.", "binding_energy_eV": {"r²SCAN": null, "HSE06": null, "PBEsol": null}}, {"line": "O 1s", "atom": "O2", "which_is": "O in C5H7NiO2, bonded to C and Ni", "atoms_like_it_with_itself": 2, "bond_lengths_ang": {"C": [1.27], "Ni": [1.91]}, "height_over_the_clean_face's_outermost_heavy_atom_ang": 2.5, "binding_energy_eV": {"r²SCAN": 537.55, "HSE06": 537.53, "PBEsol": 537.56}, "shifts": [{"from": "the substrate's own line", "eV": {"r²SCAN": -0.43, "HSE06": -0.42, "PBEsol": -0.38}, "initial-state_part_in_r²SCAN_eV": 0.22, "final-state_part_in_r²SCAN_eV": -0.65}, {"from": "free Ni(acac)2's O bonded to C and Ni", "eV": {"r²SCAN": 0.47, "HSE06": 0.5, "PBEsol": 0.35}, "initial-state_part_in_r²SCAN_eV": 0.77, "final-state_part_in_r²SCAN_eV": -0.3}], "in_r²SCAN": {"bader_charge_without_and_with_the_hole_e": [-1.18, -0.72], "species'_gain_of_bader_electrons_with_the_hole": 0.18, "range_of_the_like_atoms'_initial-state_shifts_from_this_one_eV": [0.0, 0.19], "correction_for_the_hole's_images_already_included_eV": 2.31}}, {"line": "C 1s", "atom": "C3", "which_is": "C in C5H7NiO2, bonded to O and 2 C", "atoms_like_it_with_itself": 2, "bond_lengths_ang": {"O": [1.27], "C": [1.41, 1.5]}, "height_over_the_clean_face's_outermost_heavy_atom_ang": 3.2, "binding_energy_eV": {"r²SCAN": 292.69, "HSE06": 292.98, "PBEsol": 292.5}, "shifts": [{"from": "free Ni(acac)2's C bonded to O and 2 C", "eV": {"r²SCAN": 0.81, "HSE06": 0.72, "PBEsol": 0.66}, "initial-state_part_in_r²SCAN_eV": 1.08, "final-state_part_in_r²SCAN_eV": -0.27}], "in_r²SCAN": {"bader_charge_without_and_with_the_hole_e": [0.76, -0.35], "species'_gain_of_bader_electrons_with_the_hole": 0.17, "correction_for_the_hole's_images_already_included_eV": 2.33}}, {"line": "C 1s", "atom": "C4", "which_is": "C in C5H7NiO2, bonded to 3 H and C", "atoms_like_it_with_itself": 2, "bond_lengths_ang": {"H": [1.09, 1.09, 1.09], "C": [1.5]}, "height_over_the_clean_face's_outermost_heavy_atom_ang": 1.9, "binding_energy_eV": {"r²SCAN": 290.77, "HSE06": 290.83, "PBEsol": 290.71}, "shifts": [{"from": "free Ni(acac)2's C bonded to 3 H and C", "eV": {"r²SCAN": 0.24, "HSE06": 0.22, "PBEsol": 0.18}, "initial-state_part_in_r²SCAN_eV": 0.71, "final-state_part_in_r²SCAN_eV": -0.47}], "in_r²SCAN": {"bader_charge_without_and_with_the_hole_e": [-0.03, -1.13], "species'_gain_of_bader_electrons_with_the_hole": 0.09, "range_of_the_like_atoms'_initial-state_shifts_from_this_one_eV": [0.0, 0.07], "correction_for_the_hole's_images_already_included_eV": 2.28}}, {"line": "C 1s", "atom": "C5", "which_is": "C in C5H7NiO2, bonded to H and 2 C", "atoms_like_it_with_itself": 1, "bond_lengths_ang": {"H": [1.08], "C": [1.39, 1.41]}, "height_over_the_clean_face's_outermost_heavy_atom_ang": 3.0, "binding_energy_eV": {"r²SCAN": 289.99, "HSE06": 290.03, "PBEsol": 290.0}, "shifts": [{"from": "free Ni(acac)2's C bonded to H and 2 C", "eV": {"r²SCAN": 0.56, "HSE06": 0.54, "PBEsol": 0.5}, "initial-state_part_in_r²SCAN_eV": 0.94, "final-state_part_in_r²SCAN_eV": -0.38}], "in_r²SCAN": {"bader_charge_without_and_with_the_hole_e": [0.15, -1.24], "species'_gain_of_bader_electrons_with_the_hole": 0.14, "correction_for_the_hole's_images_already_included_eV": 2.34}}, {"line": "O 1s", "atom": "O6", "which_is": "surface O bonded to H and Si, and to Ni of the species", "atoms_like_it_with_itself": 1, "bond_lengths_ang": {"H": [0.97], "Si": [1.66], "species Ni": [2.09]}, "height_over_the_clean_face's_outermost_heavy_atom_ang": -0.1, "binding_energy_eV": {"r²SCAN": 539.32, "HSE06": 539.36, "PBEsol": 539.17}, "shifts": [{"from": "the substrate's own line", "eV": {"r²SCAN": 1.35, "HSE06": 1.41, "PBEsol": 1.22}, "initial-state_part_in_r²SCAN_eV": 1.18, "final-state_part_in_r²SCAN_eV": 0.17}], "in_r²SCAN": {"bader_charge_without_and_with_the_hole_e": [-1.47, null], "correction_for_the_hole's_images_already_included_eV": 2.08}}, {"line": "O 1s", "atom": "O7", "which_is": "surface O bonded to Si, and to Ni of the species", "atoms_like_it_with_itself": 1, "bond_lengths_ang": {"Si": [1.58], "species Ni": [1.83]}, "height_over_the_clean_face's_outermost_heavy_atom_ang": -0.2, "binding_energy_eV": {"r²SCAN": 535.94, "HSE06": 535.95, "PBEsol": 535.93}, "shifts": [{"from": "the substrate's own line", "eV": {"r²SCAN": -2.04, "HSE06": -2.0, "PBEsol": -2.01}, "initial-state_part_in_r²SCAN_eV": -1.35, "final-state_part_in_r²SCAN_eV": -0.69}], "in_r²SCAN": {"bader_charge_without_and_with_the_hole_e": [-1.46, -0.83], "correction_for_the_hole's_images_already_included_eV": 2.09}}], "agreement_of_the_functionals": {"shifts_whose_sign_they_agree_on": 7, "shifts_whose_sign_they_disagree_on": 0, "their_mean_span": "0.10 eV, or 11% of the shifts' mean size"}, "clean_face's_top_atoms'_binding_energies_in_r²SCAN_eV": ["O bonded to H and Si, 0.3 Å deep: 538.52", "O bonded to 2 Si, 1.3 Å deep: 538.13", "O bonded to 2 Si, 1.9 Å deep: 538.04", "O bonded to 2 Si, 2.9 Å deep: 537.98"], "structure": {"about": "In Å, with z along the outward normal. The atoms with lines are numbered, and the rest of the species and the slab's nearest atoms follow.", "cell_ang": [[12.857, 0.0, 0.0], [-2.052, 12.692, 0.0], [0.0, 0.0, 24.0]], "atoms": ["Ni1 0.00 0.00 0.00", "O2 0.87 -0.47 1.63", "C3 1.57 0.34 2.32", "C4 1.05 3.92 1.05", "C5 1.65 1.72 2.10", "O6 1.86 -0.09 -0.95", "O7 -1.40 -0.38 -1.13", "C 2.33 -0.28 3.45", "C 0.92 2.44 1.15", "O 0.10 1.90 0.32", "H 2.94 -1.09 3.08", "H 1.62 -0.71 4.16", "H 2.96 0.45 3.97", "H 2.31 2.29 2.74", "H 1.46 4.18 0.07", "H 1.68 4.34 1.82", "H 0.06 4.38 1.10", "H 2.23 -0.99 -0.86", "Si -1.63 -0.94 -2.59", "Si 2.19 0.71 -2.37", "H -1.18 2.75 -0.39", "O 0.88 1.57 -2.67", "O 2.42 -0.42 -3.50", "O -0.78 -2.31 -2.84", "O -1.14 0.15 -3.72", "O -1.89 3.27 -0.83", "O 3.47 1.68 -2.21", "O -3.16 -1.37 -2.93", "O -0.29 4.93 -2.20", "O 2.24 5.05 -2.85", "O 2.36 -3.36 -1.23", "Si -0.34 1.54 -3.76", "O 4.06 6.08 -1.18", "O 4.56 -1.63 -2.65"]}, "run_times": ["the ground state of a slab in VASP, in PBEsol and then r²SCAN and then HSE06, with its answer to a field (126 atoms): 2,782 s on 16 vCPUs (Intel Xeon).", "a core hole of a slab in VASP, in PBEsol and then r²SCAN and then HSE06, 7 runs (126 atoms): 1,762 to 4,011 s each on 16 vCPUs (AMD EPYC, Intel Xeon).", "a core hole of a slab in VASP, in r²SCAN and then HSE06 (126 atoms): 4,721 s on 16 vCPUs (AMD EPYC)."]}